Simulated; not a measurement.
{"material": "amorphous Si₀.₉Be₀.₁O₁.₉ on Si", "family": "amorphous insulators on silicon, germanium and other cubic channels", "design": {"channel": "Si", "host": "Si", "guest": "Be", "share": 0.1, "nitrogen": 0}, "what": "one periodic stack of amorphous Si₀.₉Be₀.₁O₁.₉ and Si(001), with two interfaces", "formula": "Be4O100Si128", "method": "A stack is periodic, with two abrupt interfaces on Si(001), and has no native oxide, interlayer, hydrogen or fixed charge. The insulator has just enough extra anions to take the electrons of the faces' cut bonds. The insulator was melted and quenched between the faces by the learned potential PET-MAD, with every mass set to 25 u, under restraints that keep the channel whole, its back bonds free of anions, the anions apart and the film unpolarised. Then r²SCAN relaxed it for up to about eight steps at one k-point, with the channel's inner planes held, and lined up the two sides by the potentials at their atoms. The insulator's edges are medians over 6 cells of the glass alone, which PET-MAD quenched and r²SCAN relaxed. They are from PBE0 with 1/ε∞ of exact exchange, in one snapshot of PET-MAD's zero-point and 300 K vibrations. The channel's edges are HSE06's at r²SCAN's lattice, with the valence edge raised as spin–orbit coupling raises r²SCAN's. The code is our DFT code, but for the channel's lattice and spin–orbit shift and the glass's ε∞, which are VASP's.", "check_against_measurements": {"summary": "This method failed its check, against internal photoemission from one group on 12 channels and photoemission from seven groups on silicon. Between channels, a change in the insulator's conduction edge over the channel's valence edge was 0.68 eV off (root mean square), where 0.5 was allowed and predicting no change gives 0.70. A change of insulator was 0.69 eV off for electrons, against 0.64, and 0.87 for holes, against 0.92. Without silica, both were about twice as far off as predicting no change. Against internal photoemission, the conduction edges of insulators other than silica lay 0.5 eV too low on silicon, on average, and 0.5 eV too high on germanium. Barriers for holes were 0.7 eV too high on average, and Al₂O₃'s and HfO₂'s on silicon 0.9 to 2.3 eV too high. Nine of the alloy channels weren't compared, SiGe among them. The channel's gap, which the barrier for electrons subtracts, is unchecked, as are the density, the permittivity and the bonds.", "properties": {}}, "caveats": ["The potential feels no long-range field, and it sets where the ions near the interface end up, and so the interface's dipole. Melting eight pairs again in r²SCAN moved their mean barriers by up to 0.7 eV, and the standard errors leave that out.", "A stack has a gap if r²SCAN gives it over 0.3 eV at its one k-point. The others are averaged in, and the mean is unsound if they are the majority.", "By our own rule, a cell is partly crystallised if its cations' strongest Bragg peak is over half a perfect crystal's. Glassy ones have 0.15 to 0.4 of it, and some lie between.", "The hybrid's gaps of these glasses can miss those of real films by about 2 eV either way. Silica's is 9.9 eV against a measured 8.9 (Afanas'ev and Stesmans, 2000)."], "against_photoemission": "This very pair wasn't compared. In the check's SiO₂ on Si, the insulator's conduction edge over the channel's valence edge is 0.11 eV below the median of 3 series of measurements (whose values span 0.2 eV), and the barrier for holes is 1.13 eV above the median of 5 series of measurements (whose values span 0.5 eV). This design may miss by another amount.", "this_stack": {"electron_barrier_ev": 2.976, "hole_barrier_ev": 5.425, "r2scan_gap_at_one_k_point_ev": 0.04}, "mean_of_all_stacks": {"electron_barrier_ev": 3.124, "hole_barrier_ev": 5.275, "percent_with_a_gap": 60.0}, "partly_crystallised": false, "strongest_bragg_peak_of_the_cations": 0.177, "mean_atom_of_the_channel_faces": {"bonds_to_insulator_anions": 2.125, "bonds_to_insulator_cations": 0.0, "bonds_along_the_face": 0.0, "share_with_under_four_bonds": 0.0}, "largest_force_left_ev_angstrom": 0.142, "quench_ps": 13.8, "structure_from_learned_potential": {"lattice_angstrom": [[10.88, 0.0, 0.0], [0.0, 10.88, 0.0], [0.0, 0.0, 31.924]], "sites_fractional": [["Si", 0.0341, 0.0359, 0.4254], ["Si", 0.242, 0.2466, 0.4228], ["Si", 0.0086, 0.5128, 0.4218], ["Si", 0.2336, 0.7002, 0.4326], ["Si", 0.4998, 0.0145, 0.4215], ["Si", 0.7154, 0.2111, 0.428], ["Si", 0.57, 0.5327, 0.4509], ["Si", 0.7257, 0.7529, 0.426], ["Si", 0.1216, 0.3763, 0.3799], ["Si", 0.3719, 0.1308, 0.3785], ["Si", 0.1354, 0.8693, 0.3895], ["Si", 0.3761, 0.6166, 0.3836], ["Si", 0.6123, 0.3825, 0.3913], ["Si", 0.8726, 0.1237, 0.384], ["Si", 0.6216, 0.8833, 0.3805], ["Si", 0.8654, 0.6308, 0.384], ["Si", 0.9953, 0.2491, 0.3402], ["Si", 0.2489, 0.9944, 0.3412], ["Si", 0.0011, 0.7535, 0.3434], ["Si", 0.2513, 0.5001, 0.3399], ["Si", 0.5019, 0.2583, 0.3414], ["Si", 0.7526, 0.0008, 0.3397], ["Si", 0.497, 0.7479, 0.3416], ["Si", 0.7444, 0.4968, 0.3434], ["Si", 0.125, 0.125, 0.2982], ["Si", 0.375, 0.375, 0.2982], ["Si", 0.125, 0.625, 0.2982], ["Si", 0.375, 0.875, 0.2982], ["Si", 0.625, 0.125, 0.2982], ["Si", 0.875, 0.375, 0.2982], ["Si", 0.625, 0.625, 0.2982], ["Si", 0.875, 0.875, 0.2982], ["Si", 0.0, 0.0, 0.2556], ["Si", 0.25, 0.25, 0.2556], ["Si", 0.0, 0.5, 0.2556], ["Si", 0.25, 0.75, 0.2556], ["Si", 0.5, 0.0, 0.2556], ["Si", 0.75, 0.25, 0.2556], ["Si", 0.5, 0.5, 0.2556], ["Si", 0.75, 0.75, 0.2556], ["Si", 0.125, 0.375, 0.213], ["Si", 0.375, 0.125, 0.213], ["Si", 0.125, 0.875, 0.213], ["Si", 0.375, 0.625, 0.213], ["Si", 0.625, 0.375, 0.213], ["Si", 0.875, 0.125, 0.213], ["Si", 0.625, 0.875, 0.213], ["Si", 0.875, 0.625, 0.213], ["Si", 0.0, 0.25, 0.1704], ["Si", 0.25, 0.0, 0.1704], ["Si", 0.0, 0.75, 0.1704], ["Si", 0.25, 0.5, 0.1704], ["Si", 0.5, 0.25, 0.1704], ["Si", 0.75, 0.0, 0.1704], ["Si", 0.5, 0.75, 0.1704], ["Si", 0.75, 0.5, 0.1704], ["Si", 0.125, 0.125, 0.1278], ["Si", 0.375, 0.375, 0.1278], ["Si", 0.125, 0.625, 0.1278], ["Si", 0.375, 0.875, 0.1278], ["Si", 0.625, 0.125, 0.1278], ["Si", 0.875, 0.375, 0.1278], ["Si", 0.625, 0.625, 0.1278], ["Si", 0.875, 0.875, 0.1278], ["Si", 0.9987, 0.0015, 0.084], ["Si", 0.2578, 0.247, 0.083], ["Si", 0.0006, 0.4947, 0.0844], ["Si", 0.2422, 0.7573, 0.0873], ["Si", 0.5009, 0.0008, 0.0825], ["Si", 0.7618, 0.2433, 0.0871], ["Si", 0.5065, 0.495, 0.0862], ["Si", 0.7459, 0.7553, 0.084], ["Si", 0.1337, 0.3742, 0.0408], ["Si", 0.3794, 0.1223, 0.0362], ["Si", 0.1226, 0.8795, 0.0408], ["Si", 0.3745, 0.6297, 0.0516], ["Si", 0.6447, 0.3708, 0.0469], ["Si", 0.8859, 0.1335, 0.0394], ["Si", 0.6275, 0.8805, 0.0371], ["Si", 0.8667, 0.62, 0.045], ["Si", 0.0532, 0.218, 0.9958], ["Si", 0.2535, 0.9826, 0.9913], ["Si", 0.003, 0.7318, 0.0045], ["Si", 0.2349, 0.5385, 0.0056], ["Si", 0.5308, 0.2504, 0.0017], ["Si", 0.7357, 0.0419, 0.996], ["Si", 0.4669, 0.7612, 0.0035], ["Si", 0.7566, 0.4905, 0.9969], ["O", 0.3813, 0.6607, 0.5553], ["Si", 0.1072, 0.1723, 0.6528], ["Si", 0.3406, 0.101, 0.6791], ["Si", 0.9803, 0.8984, 0.798], ["O", 0.9074, 0.563, 0.6833], ["O", 0.0308, 0.4909, 0.8146], ["O", 0.2303, 0.8931, 0.8622], ["O", 0.2115, 0.1342, 0.866], ["Si", 0.5081, 0.469, 0.7754], ["Si", 0.8326, 0.4885, 0.4936], ["O", 0.7037, 0.4915, 0.4686], ["O", 0.7627, 0.7939, 0.5503], ["O", 0.5038, 0.1453, 0.5934], ["O", 0.8737, 0.619, 0.512], ["O", 0.907, 0.7719, 0.966], ["Si", 0.8882, 0.3416, 0.7477], ["O", 0.7575, 0.744, 0.706], ["O", 0.6578, 0.5855, 0.5841], ["O", 0.1278, 0.6461, 0.998], ["O", 0.6318, 0.5703, 0.6646], ["O", 0.0649, 0.0391, 0.5498], ["O", 0.6448, 0.5199, 0.9662], ["O", 0.122, 0.2775, 0.547], ["O", 0.4467, 0.108, 0.7798], ["O", 0.2921, 0.7288, 0.7117], ["O", 0.3807, 0.2901, 0.545], ["Si", 0.0281, 0.3795, 0.8498], ["O", 0.6301, 0.5574, 0.7667], ["O", 0.2467, 0.7119, 0.9144], ["Be", 0.1029, 0.7461, 0.7474], ["O", 0.7708, 0.6251, 0.8322], ["O", 0.2511, 0.5096, 0.678], ["Si", 0.6751, 0.1564, 0.8607], ["O", 0.1414, 0.5865, 0.748], ["Si", 0.7315, 0.1847, 0.6951], ["O", 0.9528, 0.2096, 0.7525], ["Si", 0.2605, 0.2675, 0.8504], ["O", 0.8159, 0.123, 0.8675], ["O", 0.4696, 0.5311, 0.4884], ["O", 0.6617, 0.846, 0.9324], ["O", 0.6372, 0.8197, 0.8525], ["O", 0.8872, 0.6088, 0.7601], ["O", 0.9338, 0.4112, 0.8874], ["O", 0.7851, 0.2357, 0.472], ["O", 0.6324, 0.1475, 0.982], ["O", 0.6318, 0.1384, 0.7287], ["Si", 0.6447, 0.7175, 0.6734], ["Si", 0.4813, 0.179, 0.5439], ["O", 0.0523, 0.5001, 0.6236], ["O", 0.872, 0.4481, 0.9682], ["O", 0.5598, 0.3763, 0.6204], ["Si", 0.8131, 0.8514, 0.9363], ["O", 0.2239, 0.0271, 0.7918], ["O", 0.1474, 0.1061, 0.9897], ["O", 0.4279, 0.0674, 0.519], ["O", 0.3124, 0.317, 0.4572], ["Be", 0.2116, 0.5866, 0.9293], ["O", 0.8764, 0.6618, 0.6083], ["Si", 0.7765, 0.771, 0.8472], ["O", 0.8214, 0.9904, 0.9566], ["O", 0.0636, 0.0855, 0.6909], ["O", 0.2902, 0.6884, 0.4795], ["O", 0.172, 0.3776, 0.865], ["Si", 0.5789, 0.8973, 0.8922], ["Si", 0.8596, 0.7666, 0.5119], ["O", 0.312, 0.5171, 0.9613], ["Si", 0.3035, 0.139, 0.7724], ["Si", 0.6594, 0.4855, 0.6227], ["Si", 0.3839, 0.8078, 0.6789], ["Si", 0.2509, 0.356, 0.5534], ["Be", 0.3488, 0.98, 0.4932], ["O", 0.7951, 0.8071, 0.4678], ["O", 0.0232, 0.0013, 0.8352], ["O", 0.9553, 0.9754, 0.7563], ["Be", 0.937, 0.1336, 0.8464], ["O", 0.4384, 0.8656, 0.901], ["O", 0.6239, 0.2266, 0.5319], ["O", 0.6001, 0.6753, 0.4383], ["O", 0.8027, 0.4376, 0.6248], ["O", 0.0226, 0.2792, 0.9505], ["O", 0.6555, 0.1681, 0.8099], ["Si", 0.0746, 0.9473, 0.5103], ["O", 0.3694, 0.9547, 0.6845], ["O", 0.2503, 0.4824, 0.526], ["O", 0.2144, 0.9312, 0.4979], ["O", 0.362, 0.7596, 0.6314], ["O", 0.6804, 0.193, 0.6485], ["O", 0.4939, 0.4904, 0.9043], ["Si", 0.9536, 0.0851, 0.724], ["Si", 0.7672, 0.2537, 0.5224], ["Si", 0.8907, 0.6837, 0.7118], ["O", 0.3715, 0.872, 0.9954], ["O", 0.2378, 0.9504, 0.9409], ["O", 0.8542, 0.8039, 0.8896], ["Si", 0.2893, 0.849, 0.907], ["O", 0.9419, 0.447, 0.4618], ["O", 0.0159, 0.1769, 0.6135], ["Si", 0.7637, 0.5485, 0.7892], ["O", 0.393, 0.2888, 0.8707], ["O", 0.8047, 0.404, 0.787], ["O", 0.477, 0.3623, 0.9729], ["O", 0.6766, 0.7846, 0.629], ["Si", 0.0205, 0.5023, 0.7649], ["O", 0.5004, 0.4594, 0.8258], ["O", 0.2415, 0.1171, 0.6416], ["O", 0.8073, 0.396, 0.5318], ["O", 0.6083, 0.11, 0.4382], ["O", 0.8336, 0.0787, 0.6949], ["O", 0.0916, 0.5148, 0.9346], ["O", 0.1105, 0.6149, 0.436], ["O", 0.4512, 0.1959, 0.6695], ["O", 0.2703, 0.2633, 0.7987], ["Si", 0.5453, 0.2294, 0.6316], ["O", 0.9997, 0.2476, 0.8314], ["Si", 0.0202, 0.1743, 0.5625], ["O", 0.6268, 0.2928, 0.8769], ["Si", 0.7427, 0.7092, 0.5908], ["O", 0.5307, 0.3308, 0.7591], ["Si", 0.2773, 0.5806, 0.7212], ["O", 0.4829, 0.6636, 0.9654], ["O", 0.7897, 0.318, 0.71], ["O", 0.1219, 0.3134, 0.6695], ["Si", 0.3475, 0.5875, 0.5119], ["Si", 0.1722, 0.4309, 0.6431], ["O", 0.9936, 0.823, 0.5209], ["O", 0.1352, 0.1432, 0.4333], ["O", 0.8489, 0.841, 0.8102], ["O", 0.4176, 0.937, 0.4528], ["Si", 0.4909, 0.5112, 0.9549], ["Si", 0.5079, 0.3828, 0.8703], ["O", 0.0102, 0.7646, 0.7123], ["Si", 0.9832, 0.4189, 0.9355], ["O", 0.0864, 0.8002, 0.7902], ["Si", 0.1783, 0.0118, 0.8402], ["O", 0.988, 0.0001, 0.4718], ["O", 0.2823, 0.1515, 0.7228], ["O", 0.595, 0.0438, 0.8819], ["O", 0.2552, 0.3936, 0.6038], ["Si", 0.9122, 0.5366, 0.6331], ["O", 0.8773, 0.1827, 0.5467], ["O", 0.388, 0.5279, 0.7504], ["Si", 0.3937, 0.7927, 0.5804], ["Si", 0.5674, 0.1889, 0.7705], ["O", 0.5217, 0.7714, 0.694]]}, "structure_after_r2scan": {"lattice_angstrom": [[10.88, 0.0, 0.0], [0.0, 10.88, 0.0], [0.0, 0.0, 31.924]], "sites_fractional": [["Si", 0.0343, 0.0332, 0.4251], ["Si", 0.2421, 0.243, 0.4238], ["Si", 0.0097, 0.5101, 0.4227], ["Si", 0.2324, 0.6981, 0.4337], ["Si", 0.5016, 0.0103, 0.4216], ["Si", 0.7153, 0.2073, 0.4272], ["Si", 0.5756, 0.5236, 0.4511], ["Si", 0.7271, 0.7431, 0.4251], ["Si", 0.1223, 0.3745, 0.3807], ["Si", 0.3726, 0.1274, 0.3791], ["Si", 0.1351, 0.8669, 0.3886], ["Si", 0.3692, 0.625, 0.3816], ["Si", 0.6141, 0.3792, 0.391], ["Si", 0.8738, 0.1223, 0.3837], ["Si", 0.6255, 0.8804, 0.3809], ["Si", 0.8674, 0.6258, 0.3835], ["Si", 0.996, 0.2491, 0.3404], ["Si", 0.2485, 0.9944, 0.3413], ["Si", 0.0009, 0.7514, 0.3431], ["Si", 0.2494, 0.4981, 0.34], ["Si", 0.5003, 0.2563, 0.3418], ["Si", 0.7527, 0.0004, 0.3396], ["Si", 0.4994, 0.7499, 0.3413], ["Si", 0.7441, 0.4951, 0.3432], ["Si", 0.125, 0.125, 0.2982], ["Si", 0.375, 0.375, 0.2982], ["Si", 0.125, 0.625, 0.2982], ["Si", 0.375, 0.875, 0.2982], ["Si", 0.625, 0.125, 0.2982], ["Si", 0.875, 0.375, 0.2982], ["Si", 0.625, 0.625, 0.2982], ["Si", 0.875, 0.875, 0.2982], ["Si", 0.0, 0.0, 0.2556], ["Si", 0.25, 0.25, 0.2556], ["Si", 0.0, 0.5, 0.2556], ["Si", 0.25, 0.75, 0.2556], ["Si", 0.5, 0.0, 0.2556], ["Si", 0.75, 0.25, 0.2556], ["Si", 0.5, 0.5, 0.2556], ["Si", 0.75, 0.75, 0.2556], ["Si", 0.125, 0.375, 0.213], ["Si", 0.375, 0.125, 0.213], ["Si", 0.125, 0.875, 0.213], ["Si", 0.375, 0.625, 0.213], ["Si", 0.625, 0.375, 0.213], ["Si", 0.875, 0.125, 0.213], ["Si", 0.625, 0.875, 0.213], ["Si", 0.875, 0.625, 0.213], ["Si", 0.0, 0.25, 0.1704], ["Si", 0.25, 0.0, 0.1704], ["Si", 0.0, 0.75, 0.1704], ["Si", 0.25, 0.5, 0.1704], ["Si", 0.5, 0.25, 0.1704], ["Si", 0.75, 0.0, 0.1704], ["Si", 0.5, 0.75, 0.1704], ["Si", 0.75, 0.5, 0.1704], ["Si", 0.125, 0.125, 0.1278], ["Si", 0.375, 0.375, 0.1278], ["Si", 0.125, 0.625, 0.1278], ["Si", 0.375, 0.875, 0.1278], ["Si", 0.625, 0.125, 0.1278], ["Si", 0.875, 0.375, 0.1278], ["Si", 0.625, 0.625, 0.1278], ["Si", 0.875, 0.875, 0.1278], ["Si", 0.9972, 0.0024, 0.0842], ["Si", 0.2552, 0.2483, 0.0831], ["Si", 0.9978, 0.496, 0.0843], ["Si", 0.2417, 0.7576, 0.0874], ["Si", 0.4998, 0.0002, 0.0825], ["Si", 0.76, 0.2444, 0.087], ["Si", 0.5048, 0.496, 0.0863], ["Si", 0.7453, 0.7554, 0.0839], ["Si", 0.129, 0.3741, 0.041], ["Si", 0.3756, 0.1224, 0.0374], ["Si", 0.1187, 0.878, 0.0418], ["Si", 0.3717, 0.6284, 0.0513], ["Si", 0.6394, 0.3696, 0.0473], ["Si", 0.8821, 0.1319, 0.0396], ["Si", 0.6242, 0.8783, 0.037], ["Si", 0.8631, 0.6192, 0.0443], ["Si", 0.0472, 0.217, 0.9967], ["Si", 0.247, 0.9815, 0.9923], ["Si", 0.9995, 0.7318, 0.0043], ["Si", 0.2296, 0.5378, 0.0062], ["Si", 0.5257, 0.2482, 0.0023], ["Si", 0.7302, 0.0404, 0.9968], ["Si", 0.462, 0.7611, 0.0028], ["Si", 0.7487, 0.49, 0.9979], ["O", 0.3857, 0.652, 0.5549], ["Si", 0.098, 0.1625, 0.6514], ["Si", 0.3307, 0.0936, 0.6782], ["Si", 0.9653, 0.8978, 0.7984], ["O", 0.9003, 0.5572, 0.6832], ["O", 0.016, 0.4911, 0.8151], ["O", 0.2182, 0.8913, 0.8629], ["O", 0.1973, 0.1329, 0.8655], ["Si", 0.4938, 0.4643, 0.7755], ["Si", 0.8376, 0.4816, 0.4953], ["O", 0.7087, 0.4926, 0.4709], ["O", 0.7612, 0.7867, 0.5494], ["O", 0.5022, 0.1364, 0.5929], ["O", 0.881, 0.6095, 0.5154], ["O", 0.9028, 0.7716, 0.9656], ["Si", 0.8777, 0.3382, 0.7485], ["O", 0.7452, 0.7373, 0.7036], ["O", 0.652, 0.5778, 0.5819], ["O", 0.1241, 0.646, 0.9965], ["O", 0.6198, 0.5643, 0.6624], ["O", 0.0702, 0.0326, 0.5487], ["O", 0.635, 0.522, 0.9679], ["O", 0.1197, 0.2714, 0.5464], ["O", 0.4352, 0.1012, 0.7793], ["O", 0.2811, 0.7219, 0.71], ["O", 0.3794, 0.2841, 0.5462], ["Si", 0.015, 0.3773, 0.8497], ["O", 0.6163, 0.5517, 0.7662], ["O", 0.2378, 0.7079, 0.914], ["Be", 0.0855, 0.744, 0.748], ["O", 0.7572, 0.6246, 0.8313], ["O", 0.2359, 0.5008, 0.6786], ["Si", 0.6626, 0.154, 0.861], ["O", 0.127, 0.5841, 0.7478], ["Si", 0.7212, 0.1827, 0.6958], ["O", 0.9521, 0.2106, 0.7496], ["Si", 0.2492, 0.2646, 0.8495], ["O", 0.8035, 0.1201, 0.8672], ["O", 0.4712, 0.5232, 0.4873], ["O", 0.6529, 0.845, 0.9327], ["O", 0.6235, 0.818, 0.853], ["O", 0.8732, 0.6052, 0.7595], ["O", 0.9235, 0.4075, 0.888], ["O", 0.7833, 0.2341, 0.4713], ["O", 0.6266, 0.1452, 0.9825], ["O", 0.6211, 0.1357, 0.729], ["Si", 0.6324, 0.7115, 0.671], ["Si", 0.4794, 0.1722, 0.5436], ["O", 0.0415, 0.4904, 0.623], ["O", 0.8622, 0.4478, 0.9681], ["O", 0.5498, 0.3699, 0.6187], ["Si", 0.8053, 0.8498, 0.9366], ["O", 0.2119, 0.0225, 0.7921], ["O", 0.1435, 0.1063, 0.99], ["O", 0.4236, 0.0626, 0.5184], ["O", 0.3131, 0.3113, 0.4587], ["Be", 0.2032, 0.5837, 0.9304], ["O", 0.8666, 0.6559, 0.6093], ["Si", 0.7626, 0.7698, 0.8472], ["O", 0.8131, 0.989, 0.9566], ["O", 0.0535, 0.0739, 0.6891], ["O", 0.2931, 0.6814, 0.4797], ["O", 0.1596, 0.3742, 0.8633], ["Si", 0.5679, 0.8956, 0.8931], ["Si", 0.8612, 0.7563, 0.5123], ["O", 0.3057, 0.5143, 0.9618], ["Si", 0.2923, 0.1327, 0.7719], ["Si", 0.6496, 0.4791, 0.6209], ["Si", 0.3727, 0.8001, 0.6774], ["Si", 0.2486, 0.3499, 0.5533], ["Be", 0.3483, 0.9719, 0.4924], ["O", 0.7965, 0.7907, 0.4678], ["O", 0.0104, 0.9993, 0.8357], ["O", 0.9444, 0.9773, 0.7571], ["Be", 0.9245, 0.1328, 0.8466], ["O", 0.4268, 0.8661, 0.9017], ["O", 0.6225, 0.2195, 0.5316], ["O", 0.6003, 0.6652, 0.4356], ["O", 0.7926, 0.4308, 0.6247], ["O", 0.0132, 0.2764, 0.9512], ["O", 0.6417, 0.1664, 0.8101], ["Si", 0.0748, 0.9401, 0.5092], ["O", 0.3587, 0.947, 0.6828], ["O", 0.2511, 0.476, 0.5257], ["O", 0.2137, 0.9218, 0.4957], ["O", 0.3521, 0.75, 0.6301], ["O", 0.6711, 0.1916, 0.6491], ["O", 0.4859, 0.4882, 0.9047], ["Si", 0.9459, 0.0823, 0.7231], ["Si", 0.7663, 0.246, 0.5218], ["Si", 0.8778, 0.6787, 0.7108], ["O", 0.3682, 0.8744, 0.9959], ["O", 0.2262, 0.945, 0.9422], ["O", 0.8419, 0.8002, 0.8894], ["Si", 0.2784, 0.846, 0.9077], ["O", 0.9453, 0.4418, 0.4626], ["O", 0.0086, 0.1675, 0.6117], ["Si", 0.7492, 0.545, 0.789], ["O", 0.3809, 0.2865, 0.8703], ["O", 0.7923, 0.401, 0.7874], ["O", 0.4713, 0.3585, 0.9729], ["O", 0.6634, 0.7781, 0.6265], ["Si", 0.0054, 0.5024, 0.7655], ["O", 0.4886, 0.4558, 0.8259], ["O", 0.2328, 0.1094, 0.6404], ["O", 0.81, 0.3863, 0.5325], ["O", 0.6074, 0.1081, 0.4382], ["O", 0.8239, 0.0777, 0.6952], ["O", 0.0841, 0.5099, 0.9343], ["O", 0.1088, 0.6141, 0.4375], ["O", 0.4409, 0.1892, 0.6684], ["O", 0.2597, 0.2581, 0.7978], ["Si", 0.5368, 0.2236, 0.6311], ["O", 0.9833, 0.2474, 0.8298], ["Si", 0.019, 0.1659, 0.5609], ["O", 0.6148, 0.2902, 0.8772], ["Si", 0.7352, 0.7021, 0.5896], ["O", 0.5149, 0.326, 0.7589], ["Si", 0.2638, 0.5755, 0.7209], ["O", 0.4727, 0.6647, 0.9643], ["O", 0.7785, 0.3161, 0.711], ["O", 0.1115, 0.3033, 0.6684], ["Si", 0.3506, 0.5792, 0.5115], ["Si", 0.1616, 0.4221, 0.6427], ["O", 0.9935, 0.8173, 0.5207], ["O", 0.1352, 0.14, 0.4339], ["O", 0.8325, 0.8426, 0.81], ["O", 0.4209, 0.9308, 0.4528], ["Si", 0.4819, 0.51, 0.9554], ["Si", 0.4964, 0.3805, 0.8707], ["O", 0.995, 0.7627, 0.7126], ["Si", 0.9742, 0.4157, 0.9362], ["O", 0.0699, 0.7979, 0.7906], ["Si", 0.1655, 0.0087, 0.8405], ["O", 0.9874, 0.9945, 0.4712], ["O", 0.2722, 0.1426, 0.7222], ["O", 0.5829, 0.0421, 0.8825], ["O", 0.2478, 0.388, 0.6037], ["Si", 0.9025, 0.5291, 0.6331], ["O", 0.8773, 0.1702, 0.544], ["O", 0.3732, 0.5236, 0.7509], ["Si", 0.3758, 0.7859, 0.5791], ["Si", 0.5546, 0.1848, 0.7706], ["O", 0.5109, 0.7657, 0.6922]]}, "definitions": "The barrier for holes is the channel's valence edge less the insulator's, and that for electrons is the insulator's conduction edge less the channel's. By our own rule, the glass's valence edge passes over one filled level for every 20 anions, which in oxides usually puts it 0.2 to 0.7 eV under the highest, and with nitrogen can put it further. Its conduction edge passes over up to as many empty levels that are spread over fewer than ten atoms.", "run_times": ["r²SCAN and HSE06 on the channel's crystal in our DFT code (8 atoms): 26 s on 16 vCPUs (Intel Xeon).", "melt, quench and vibrations of the glass with PET-MAD, 6 runs (116 atoms): 2,391 to 2,605 s each on 4 vCPUs (AMD EPYC).", "r²SCAN relaxation of the glass in our DFT code, 6 runs (116 atoms): 122 to 390 s each on 16 vCPUs (AMD EPYC, Intel Xeon).", "levels of the glass in our DFT code, once with HSE06 and twice with dielectric-dependent PBE0, 6 runs (116 atoms): 245 to 318 s each on 16 vCPUs (AMD EPYC, Intel Xeon).", "melt and quench of the insulator on the channel with PET-MAD, 10 runs (232 atoms): 1,184 to 1,641 s each on 16 vCPUs (AMD EPYC).", "r²SCAN relaxation of the stack in our DFT code, 10 runs (232 atoms): 97 to 376 s each on 16 vCPUs (AMD EPYC, Intel Xeon)."]}